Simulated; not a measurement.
{"formula": "Cd2Ti3O8", "space_group": "C2/m", "property": "refractive index and optical absorption", "method": {"name": "r²SCAN by independent particles, moved to HSE06's gap, without excitons, local fields, phonons or spin–orbit coupling", "program": "dft", "known_error": "In our tests on 54 crystals with direct gaps over 1.2 eV, it missed the refractive index measured below the gap by 3% on average, while Abbe numbers were about a quarter too high, and absorption near the edge was often only half the measured."}, "notes": ["The onsets share the error of HSE06's gap. In our tests on 35 oxides of early transition metals to which it gave over 4 eV, HSE06's gap was always wider than the measured one, mostly an edge of absorption, by 1.0 eV on average.", "Coordinates of k are in the reciprocal axes of the conventional cell.", "The remaining notes are on the crystal's structure and ground state.", "The gap in r²SCAN is typically 20 to 30% too narrow, by our tests."], "structure": {"cell": {"a": 10.965, "b": 6.047, "c": 5.06, "beta": 111.31}, "sites": [["Cd", "4i", 0.279, 0, 0.8384], ["Ti", "2a", 0, 0, 0], ["Ti", "4h", 0, 0.2664, 0.5], ["O", "4i", 0.1001, 0, 0.4085], ["O", "4i", 0.3963, 0, 0.5521], ["O", "8j", 0.1055, 0.2218, 0.8973]], "relaxed_in": "r²SCAN", "starting_structure": "a calculated one from the Alexandria database"}, "values": {"refractive_index_at_long_wavelengths": 2.17, "electronic_permittivity": 4.71, "refractive_index_at_589_nm": 2.24, "refractive_index_at_589_nm_by_polarisation": {"at 7° from a": 2.16, "along b": 2.27, "nearly perpendicular to the ab plane": 2.28}, "birefringence_at_long_wavelengths": 0.107, "birefringence_at_589_nm": 0.12, "abbe_number": 23, "onset_of_direct_absorption_at_1_per_μm_eV": 4.41, "onset_above_band_gap_eV": 0.29, "onset_of_direct_absorption_at_10_per_μm_eV": 4.75, "direct_absorption_at_589_nm_per_μm": 0, "efficiency_of_an_ideal_solar_cell_0.5_μm_thick_by_direct_absorption_percent": 0.0}, "ground_state": {"method": "r²SCAN", "program": "dft", "energy_above_hull_meV_per_atom": 12, "magnetic_order": "none"}, "notes_on_the_results": {"notes": ["Every transition is moved up by 1.19 eV, which makes the least direct gap 4.25 eV, as in HSE06. The band gap in HSE06 is 4.12 eV, and without phonons nothing is absorbed between the two.", "The transition across r²SCAN's least direct gap, at a point near k = (0.49, 0, 0.06), is forbidden or nearly so: its Kane energy 2|p|²/m is under 0.01 eV. The first transition at that point whose mean Kane energy is 1 eV or more lies 0.99 eV higher.", "Some polarisation reaches 1 per μm at 4.36 eV, and at 4.52 eV all of them do, a spread of 0.16 eV. The first polarisation lies along b and the last nearly perpendicular to the bc plane, 90° apart.", "Up to 11 eV, the mean ε₂, smoothed by 0.1 eV, has peaks of 6.9 at 5.7 eV and 6.6 at 8.6 eV."]}, "run_times": {"this_property": ["HSE06 single point with band energies (13 atoms, 60 k-points, bands at 8 k-points): 13 s on 16 vCPUs (AMD EPYC 9R45).", "r²SCAN single point with independent-particle optics (13 atoms, 120 k-points, 60-point k-mesh for the optics, 113 bands, k·p interpolation between the k-points): 96 s on 4 vCPUs (Intel Xeon).", "r²SCAN single point with independent-particle optics (13 atoms, 120 k-points, 1 k-point for the optics, 35 empty bands): 29 s on 4 vCPUs (Intel Xeon).", "Together these used 12 vCPU-minutes."]}}